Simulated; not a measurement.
{"formula": "Cu2CdGeTeSe3", "space_group": "Cm", "property": "point defect", "of": {"defect": "Se vacancy", "site": ["Se", "4b", 0.3545, 0.2704, 0.2157]}, "method": {"name": "HSE06 supercell at one k-point, with the atoms held where r²SCAN+rVV10 left them after a search in PBEsol, and corrected for its size", "program": "VASP 6.6.1, with our DFT code for the band gap and the permittivities, and pydefect 0.10.1 for the correction", "known_error": "Seven anion vacancies' levels were 0.5 eV from measured ones on average."}, "notes": ["The remaining notes are on the crystal's structure and ground state.", "The ground state's two gaps alone don't show whether spin–orbit coupling has inverted the bands.", "r²SCAN+rVV10 puts Cu's and Ag's filled d levels too high, so such a compound's gap is typically 0.6 to 1.1 eV too narrow, and can close."], "caution": "Some of these results are doubtful; see the notes after them.", "values": {"host_band_gap_eV": 0.8, "stable_charges": [0], "further_charges_may_be_stable": true, "transition_levels": []}, "structure": {"cell": {"a": 8.29, "b": 8.259, "c": 6.937, "beta": 125.91}, "sites": [["Cu", "4b", 0, 0.2365, 0], ["Cd", "2a", 0.4921, 0, 0.4749], ["Ge", "2a", 0.978, 0, 0.4824], ["Te", "2a", 0.3632, 0, 0.7678], ["Se", "2a", 0.8868, 0, 0.7536], ["Se", "4b", 0.3545, 0.2704, 0.2157]], "relaxed_in": "r²SCAN+rVV10", "starting_structure": "a calculated one from the Open Quantum Materials Database"}, "ground_state": {"method": "r²SCAN+rVV10", "program": "our DFT code", "energy_above_hull_meV_per_atom": 17, "magnetic_order": "none"}, "notes_on_the_results": {"notes": ["Charges from +2 to 0 were calculated, in a supercell of 48 atoms whose images lie 10.8 Å apart. There, at one mean-value k-point, away from Γ, VASP relaxed seven defect structures with PBEsol, and then, with r²SCAN+rVV10, the best at each charge that the defect held. A relaxation stops, often at its first step in the second functional, once it is predicted to gain under 4 meV more in the first or 8 meV in the second, and that gain is counted. One that runs out of steps may have up to 50 meV left. The size correction (after Kumagai and Oba) uses a static permittivity of 12.7 to 13.5 by axis, from our DFT code's perturbation theory with r²SCAN. That functional gives this crystal a direct gap of only 0.16 eV, so the permittivity is a rough one, from a coarse k-mesh that avoids the points of high symmetry. Of two sites it is on the one that is lowest at a charge of +2, by 0.06 eV in PBEsol. Its other charges were started only there, and on another site its levels may differ.", "VASP then ran HSE06 on one of the defect's structures and on the perfect cell, with the atoms held. Those are the states that were stable in r²SCAN or might become so, and the hybrid hasn't tested any other charge. The valence-band top is the perfect cell's highest level, moved by r²SCAN's step from its k-point to the true top, and the gap of 0.8 eV is HSE06's by our DFT code. These values leave out spin–orbit coupling, which narrows the ground state's gap by 0.07 eV.", "The defect is neutral at every Fermi level, with no level found in the gap. No positive state was found to be stable in the gap. No negative state was found to be stable in the gap.", "Counting from the valence-band top, the study from r²SCAN+rVV10's energies, in the same gap, has no level in the gap.", "At a charge of 0, its 2 nearest Cu (at first 2.41 Å away) move about 0.65 Å outwards, its nearest Ge (at first 2.42 Å away) moves about 0.5 Å inwards, and its nearest Cd (at first 2.67 Å away) moves about 0.5 Å outwards.", "No run was made at a negative charge, since the search stops where PBEsol shows no level of the defect's own for more electrons, so such a state isn't ruled out."]}, "run_times": {"this_property": ["Our DFT code, r²SCAN single point, 2 runs (8 atoms): 12 s (60 k-points) and 26 s (200 k-points) on 4 vCPUs (AMD EPYC).", "Our DFT code, r²SCAN single point with band energies (8 atoms, 128 k-points, bands at 172 k-points): 19 s on 16 vCPUs (AMD EPYC).", "Our DFT code, r²SCAN single point with band energies (8 atoms, 128 k-points, bands at 15 k-points): 20 s on 4 vCPUs (AMD EPYC).", "Our DFT code, HSE06 single point with band energies, 2 runs (8 atoms, 75 k-points): 2.6 min (bands at 5 k-points) and 2.8 min (bands at 3 k-points) on 16 vCPUs (AMD EPYC).", "Our DFT code, HSE06 single point (8 atoms, 75 k-points): 73 s on 16 vCPUs (AMD EPYC).", "Our DFT code, r²SCAN single point with band energies (8 atoms, 100 k-points, bands at 4 k-points): 16 s on 4 vCPUs (AMD EPYC).", "Our DFT code, r²SCAN DFPT permittivity and Born charges with their ground state (8 atoms, 45 k-points): 3.2 min on 16 vCPUs (AMD EPYC).", "Our DFT code, r²SCAN DFPT Γ-point phonons with their ground state (8 atoms, 45 k-points): 16 min on 16 vCPUs (AMD EPYC).", "pydefect, finite-size charge corrections, 4 runs: 2 to 3 s each on 4 vCPUs (AMD EPYC), summing to 9 s.", "Its runs, timed or not, include those on the perfect crystal, and the semilocal search for the defect's structures."]}}